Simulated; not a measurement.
{"formula": "La3Ni6P5", "space_group": "Pmmn", "property": "plasma frequency and Fermi velocity", "method": {"name": "r²SCAN", "program": "The DFT code and BoltzTraP2 26.3.1", "known_error": "In our tests on 28 metals, its plasma frequencies missed the measured ones by 13% in the median and were mostly too high, most of all in the magnets Fe and FeSn, at 1.7 and 2.6 times the measured."}, "notes": ["BoltzTraP2 interpolated the bands from 1428 irreducible k-points. The sums over the Fermi surface are at 300 K, without spin–orbit coupling. The plasma frequency is Drude's, unscreened. All electrons are taken to have one mean free path λ, which isn't calculated. Correlations that make electrons heavier are left out."], "structure": {"origin_choice": 2, "cell": {"a": 3.889, "b": 11.83, "c": 9.712}, "sites": [["La", "2a", 0.25, 0.25, 0.25], ["La", "4e", 0.25, 0.5932, 0.2438], ["Ni", "2b", 0.25, 0.75, -0.0008], ["Ni", "2b", 0.25, 0.75, 0.5148], ["Ni", "4e", 0.25, 0.0765, 0.4918], ["Ni", "4e", 0.25, 0.5649, 0.8879], ["P", "2a", 0.25, 0.25, 0.5998], ["P", "4e", 0.25, 0.1106, 0.9987], ["P", "4e", 0.25, 0.5777, 0.636]], "relaxed_in": "r²SCAN", "starting_structure": "a calculated one from the Alexandria database"}, "values": {"plasma_frequency_eV": 2.57, "rms_fermi_velocity_1e5_m_per_s": 2.44, "resistivity_times_mean_free_path_1e-16_ohm_m2": 19.7, "lowest_plasma_frequency_eV": 1.73, "highest_plasma_frequency_eV": 3.28, "resistivity_times_mean_free_path_along_best_axis_1e-16_ohm_m2": 13.5, "resistivity_times_mean_free_path_along_worst_axis_1e-16_ohm_m2": 40.3}, "ground_state": {"method": "r²SCAN", "program": "dft", "energy_above_hull_meV_per_atom": 87, "magnetic_order": "none"}, "notes_on_the_results": {"notes": ["The plasma frequency is 3.28 eV along a, 2.47 along b and 1.73 along c, with a root mean square of 2.57. On their own k-mesh, these sums have 0.68 states per eV and atom at the Fermi level.", "The resistivity times λ is 13.5 × 10⁻¹⁶ Ω m² along a, 18.6 along b and 40.3 along c, with a harmonic mean of 19.7."]}, "run_times": {"this_property": ["r²SCAN single point with band energies, 12 runs (28 atoms, 108 k-points): from 15 s (bands at 40 k-points) to 3.5 min (bands at 320 k-points) on 16 vCPUs, summing to 18 min.", "BoltzTraP2, band interpolation and Boltzmann transport, 5 runs (28 atoms, 17 bands): from 3 s (40 irreducible k-points) to 24 s (1,428 irreducible k-points) on 4 vCPUs (AMD EPYC), summing to 42 s.", "Together these used 4.8 vCPU-hours."]}}